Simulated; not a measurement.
{"material": "amorphous SiO₂/largely crystalline HfO₂ with an oxide layer of 50% Lu and 50% Nb", "family": "dipole layers between amorphous silica and largely crystalline hafnia", "design": {"dopant": "Nb", "codopant": "Lu", "share": 50}, "added_cations_1e14_per_cm2": {"Lu": 3.63, "Nb": 3.63}, "method": "Learned potentials made this structure. NEP89 quenched the two films, and PET-MAD relaxed them, and then, with every mass set to 25 u, melted the middle of the stack at 5000 K, held it at 3200 K for 4.5 ps, cooled it to 1400 K in 9 ps and then to 100 K, and relaxed it. r²SCAN at 500 eV (PAW, Γ point, dipole correction) then relaxed it for up to 12 steps, towards 0.12 eV/Å. Atoms tagged 0 stayed where the potentials put them, and those tagged 2 moved as one body. The undoped stacks' and crystalline oxides' values were calculated beforehand in the DFT code, with the same PAW files. A threshold shift is the vacuum step of a blank, which is the same stack with a layer of HfO₂, less this stack's.", "check_against_measurements": "This method missed its check: for six elements, differences between mean shifts were 0.32 V off, where 0.25 was allowed and predicting no change gives 0.44. That supports a large change's direction, and not its size. The other quantities are unchecked. No measured shift was compared for Lu. No measured shift was compared for Nb.", "limits": "There is no silicon channel, gate metal or fixed charge, and the layer was put at the interface by hand. The potentials have no explicit long-range electrostatics. PET-MAD's energies favour large dipoles more than r²SCAN's do, so it probably exaggerates differences between layers. The slab's free faces can set its gap. The melt's height is fixed by an assumed volume for each oxide, which the added thickness mostly repeats.", "note": "This is one small glass. Its step scatters from glass to glass by 0.6 to 1.2 V, depending on the layer, so only the mean of many is a prediction. A state's shares are as the DFT code divides it among the atoms, and another division would give other shares.", "zero_of_the_shifts": "The blank only adds HfO₂ to HfO₂, which should shift nothing, yet its vacuum step lies 0.26 ± 0.05 V from that of the stack with no layer, for an unknown cause. So the zero of these shifts is unsure by about that much, and those from the blank were mostly more negative than the measured ones.", "threshold_shift_of_all_cells_V": {"mean": 0.104, "standard_error": 0.074, "cells": 128, "mean_from_the_stack_with_no_layer": 0.369}, "r2SCAN": {"vacuum_step_hafnia_less_silica_eV": -1.281, "slab_gap_eV": 3.314, "highest_filled_state_shares": {"O": 0.84, "Si": 0.01, "Hf": 0.0, "Nb": 0.0, "Lu": 0.14}, "lowest_empty_state_shares": {"O": 0.34, "Si": 0.01, "Hf": 0.04, "Nb": 0.58, "Lu": 0.03}, "threshold_shift_V": -0.014, "largest_force_left_eV_per_angstrom": 0.065, "dopants": {"Lu": {"effective_coordination_number": 4.86, "oxygen_bond_angstrom": 2.187, "share_of_its_oxygens_on_Si": 0.56, "share_of_its_oxygens_on_Hf": 0.5}, "Nb": {"effective_coordination_number": 4.56, "oxygen_bond_angstrom": 1.902, "share_of_its_oxygens_on_Si": 0.26, "share_of_its_oxygens_on_Hf": 0.63}}, "Si_O_Si_bridges": 40, "oxygens_on_one_Si": 16, "O_O_bonds": 0}, "structure_from_the_learned_potentials": {"cell_angstrom": [10.5, 10.5, 29.0], "elements": "O O Si O O O O Si O O O Si O O O Si O Si Si O O O O O O O Si O Si Si O O O Si O O Si O Si O Si O O O O Si O O Si O Si O O O O Si O O Si O O Si Si O O Si Si O Si Si O O O O Hf O O O O O O O O O Hf Hf O Hf Hf O O Hf O Hf O O O Hf O Hf Hf O O O O O O Hf Hf O O O Hf Hf O O Hf O Hf O O Hf O O O Hf O O O O Hf Hf O Hf O O O Hf O O O O Hf Hf Nb O O O O Nb Nb O Lu O Lu O O Nb O O Lu O O O O Lu O O", "tags": "100010011000011001001011001001101010111110011001111100111000010011110011221211122212221211122112112121212221221112121211222212211112221121112121111111111111111111111111", "positions_angstrom": [[6.458, 9.353, 9.611], [10.329, 9.98, 5.264], [3.38, 1.358, 5.967], [6.757, 5.049, 8.16], [0.636, 9.177, 9.819], [6.169, 8.656, 5.463], [4.841, 9.188, 7.646], [5.734, 7.116, 14.471], [5.968, 4.956, 10.874], [3.032, 5.545, 5.038], [8.821, 7.913, 5.339], [7.364, 7.682, 6.007], [7.902, 3.769, 6.191], [8.028, 7.318, 10.027], [1.87, 4.051, 11.659], [0.332, 0.782, 6.082], [10.494, 8.426, 7.372], [3.974, 2.179, 8.992], [10.331, 9.633, 8.461], [9.469, 2.91, 8.188], [9.088, 4.876, 10.102], [4.723, 3.605, 8.788], [6.896, 3.653, 13.183], [5.047, 0.954, 9.394], [10.488, 4.592, 6.483], [1.016, 7.548, 5.073], [10.039, 3.758, 9.442], [3.54, 8.05, 5.701], [9.413, 3.357, 6.627], [6.578, 5.078, 12.391], [9.261, 9.507, 11.617], [0.295, 0.471, 7.685], [6.039, 1.576, 14.716], [10.304, 8.426, 5.742], [5.624, 5.828, 13.478], [1.853, 0.997, 5.646], [0.043, 8.622, 11.268], [3.441, 0.787, 15.594], [4.374, 9.206, 11.866], [6.393, 3.756, 16.001], [1.557, 2.53, 11.071], [9.912, 2.078, 5.76], [6.963, 6.157, 5.703], [7.07, 2.869, 9.848], [0.854, 4.607, 8.949], [3.625, 4.202, 5.804], [1.872, 6.428, 7.204], [1.282, 4.799, 18.381], [7.707, 8.525, 9.028], [3.979, 9.326, 10.279], [6.184, 4.123, 9.433], [6.704, 8.177, 13.731], [3.558, 1.579, 7.574], [3.666, 2.724, 5.115], [2.658, 2.196, 9.933], [4.999, 9.821, 9.128], [3.381, 9.94, 12.957], [4.324, 0.111, 5.5], [2.386, 6.914, 5.72], [5.187, 4.408, 6.172], [7.48, 7.823, 7.606], [10.078, 2.684, 15.209], [4.714, 9.126, 6.044], [2.556, 3.998, 7.028], [4.009, 7.693, 12.288], [8.858, 6.261, 10.908], [6.963, 2.953, 14.666], [1.479, 1.532, 12.336], [6.7, 4.818, 6.549], [1.29, 4.928, 7.44], [8.008, 5.857, 12.232], [8.777, 9.72, 8.848], [6.403, 5.75, 23.897], [1.153, 8.504, 22.137], [2.594, 8.122, 13.675], [1.144, 5.777, 21.945], [10.007, 7.166, 19.909], [7.876, 0.873, 12.886], [9.741, 8.085, 16.366], [4.656, 8.506, 22.125], [4.655, 0.531, 21.94], [6.403, 0.5, 23.893], [0.451, 1.3, 14.963], [2.9, 5.752, 23.891], [9.905, 9.624, 22.434], [8.151, 1.787, 23.53], [2.812, 4.541, 20.334], [8.152, 7.036, 23.527], [8.2, 0.362, 19.719], [1.434, 7.566, 18.181], [9.48, 1.825, 19.478], [4.653, 1.789, 23.524], [4.651, 3.255, 22.134], [1.134, 0.318, 19.697], [6.276, 5.995, 19.699], [9.902, 8.189, 23.962], [1.864, 6.266, 13.832], [4.88, 0.604, 19.771], [6.4, 8.192, 23.949], [4.916, 7.527, 19.957], [4.652, 7.041, 23.518], [2.874, 2.95, 16.83], [6.4, 2.941, 23.958], [6.601, 1.504, 19.935], [1.148, 3.252, 22.134], [9.9, 5.747, 23.897], [8.158, 8.501, 22.137], [1.698, 1.327, 16.739], [9.898, 4.371, 22.427], [9.899, 2.939, 23.955], [3.024, 7.226, 20.244], [9.903, 4.62, 20.319], [8.441, 6.073, 19.784], [2.899, 4.372, 22.427], [7.917, 9.932, 18.002], [2.906, 8.191, 23.948], [4.144, 9.336, 16.65], [9.906, 0.499, 23.906], [10.13, 3.471, 18.671], [5.041, 0.302, 17.778], [2.9, 2.94, 23.954], [2.906, 9.624, 22.423], [8.158, 0.525, 21.949], [4.654, 5.776, 21.942], [6.076, 9.35, 20.276], [1.151, 1.788, 23.526], [2.907, 0.5, 23.891], [5.792, 9.962, 12.199], [8.506, 2.546, 14.98], [4.694, 8.043, 18.053], [6.521, 5.426, 17.491], [6.402, 4.373, 22.428], [8.149, 3.248, 22.134], [1.149, 7.038, 23.526], [9.965, 9.865, 20.342], [3.044, 3.545, 14.22], [8.15, 5.776, 21.945], [1.324, 6.278, 19.869], [7.736, 7.07, 18.032], [2.946, 10.164, 20.307], [1.148, 0.529, 21.945], [6.097, 9.602, 15.769], [6.409, 9.624, 22.423], [7.797, 8.573, 16.672], [3.121, 3.878, 18.602], [1.47, 2.137, 18.83], [0.969, 8.885, 12.61], [0.102, 3.868, 14.23], [2.484, 10.161, 17.717], [6.876, 10.103, 13.995], [0.818, 8.777, 17.034], [10.476, 2.908, 16.742], [3.437, 1.518, 13.4], [4.306, 7.78, 14.973], [9.938, 0.156, 13.207], [0.181, 10.47, 17.728], [8.552, 9.787, 14.754], [1.732, 4.482, 13.479], [10.268, 6.998, 11.238], [4.752, 2.108, 12.011], [4.87, 2.08, 16.644], [0.041, 2.634, 10.492], [8.274, 4.555, 18.284], [2.046, 8.849, 15.552], [6.516, 6.71, 15.875], [6.484, 1.438, 11.264], [4.208, 2.422, 19.052], [4.579, 4.864, 17.888]]}, "structure_after_r2SCAN": {"cell_angstrom": [10.5, 10.5, 29.0], "elements": "O O Si O O O O Si O O O Si O O O Si O Si Si O O O O O O O Si O Si Si O O O Si O O Si O Si O Si O O O O Si O O Si O Si O O O O Si O O Si O O Si Si O O Si Si O Si Si O O O O Hf O O O O O O O O O Hf Hf O Hf Hf O O Hf O Hf O O O Hf O Hf Hf O O O O O O Hf Hf O O O Hf Hf O O Hf O Hf O O Hf O O O Hf O O O O Hf Hf O Hf O O O Hf O O O O Hf Hf Nb O O O O Nb Nb O Lu O Lu O O Nb O O Lu O O O O Lu O O", "tags": "100010011000011001001011001001101010111110011001111100111000010011110011221211122212221211122112112121212221221112121211222212211112221121112121111111111111111111111111", "positions_angstrom": [[6.465, 9.283, 9.616], [10.329, 9.98, 5.264], [3.38, 1.358, 5.967], [6.757, 5.049, 8.16], [0.667, 9.167, 9.787], [6.169, 8.656, 5.463], [4.841, 9.188, 7.646], [5.889, 7.17, 14.375], [6.031, 4.98, 10.841], [3.032, 5.545, 5.038], [8.821, 7.913, 5.339], [7.364, 7.682, 6.007], [7.902, 3.769, 6.191], [8.16, 7.314, 9.978], [1.954, 4.08, 11.512], [0.332, 0.782, 6.082], [10.494, 8.426, 7.372], [4.025, 2.159, 8.977], [10.331, 9.633, 8.461], [9.469, 2.91, 8.188], [9.13, 4.844, 10.135], [4.723, 3.605, 8.788], [7.058, 3.691, 13.086], [5.155, 0.964, 9.315], [10.488, 4.592, 6.483], [1.016, 7.548, 5.073], [10.061, 3.74, 9.437], [3.54, 8.05, 5.701], [9.413, 3.357, 6.627], [6.673, 5.116, 12.339], [9.362, 9.435, 11.636], [0.295, 0.471, 7.685], [6.226, 1.632, 14.596], [10.304, 8.426, 5.742], [5.723, 5.853, 13.432], [1.853, 0.997, 5.646], [0.149, 8.577, 11.246], [3.651, 0.893, 15.479], [4.467, 9.266, 11.81], [6.652, 3.817, 15.879], [1.618, 2.539, 11.008], [9.912, 2.078, 5.76], [6.963, 6.157, 5.703], [7.123, 2.897, 9.757], [0.866, 4.598, 8.945], [3.625, 4.202, 5.804], [1.872, 6.428, 7.204], [1.543, 4.932, 18.197], [7.742, 8.514, 9.02], [3.994, 9.411, 10.252], [6.191, 4.134, 9.412], [6.831, 8.227, 13.586], [3.558, 1.579, 7.574], [3.666, 2.724, 5.115], [2.701, 2.121, 9.895], [5.043, 9.828, 9.105], [3.489, 9.994, 12.909], [4.324, 0.111, 5.5], [2.386, 6.914, 5.72], [5.187, 4.408, 6.172], [7.48, 7.823, 7.606], [10.272, 2.737, 15.069], [4.714, 9.126, 6.044], [2.556, 3.998, 7.028], [4.163, 7.744, 12.228], [8.955, 6.263, 10.89], [7.171, 2.984, 14.551], [1.572, 1.572, 12.294], [6.7, 4.818, 6.549], [1.29, 4.928, 7.44], [8.08, 5.928, 12.208], [8.776, 9.745, 8.844], [6.668, 5.911, 23.726], [1.418, 8.665, 21.966], [2.741, 8.152, 13.616], [1.41, 5.937, 21.774], [10.268, 7.305, 19.758], [8.025, 0.922, 12.742], [9.962, 8.203, 16.228], [4.922, 8.667, 21.954], [4.921, 0.692, 21.769], [6.668, 0.661, 23.722], [0.644, 1.355, 14.848], [3.166, 5.912, 23.72], [10.171, 9.785, 22.263], [8.416, 1.948, 23.359], [3.057, 4.692, 20.164], [8.417, 7.197, 23.356], [8.464, 0.499, 19.541], [1.691, 7.697, 18.032], [9.709, 1.976, 19.293], [4.918, 1.95, 23.353], [4.917, 3.416, 21.964], [1.409, 0.454, 19.528], [6.542, 6.113, 19.55], [10.168, 8.35, 23.791], [2.023, 6.303, 13.751], [5.14, 0.731, 19.61], [6.666, 8.352, 23.778], [5.176, 7.647, 19.842], [4.918, 7.202, 23.348], [3.105, 3.075, 16.679], [6.666, 3.102, 23.787], [6.86, 1.64, 19.719], [1.414, 3.413, 21.963], [10.165, 5.908, 23.726], [8.424, 8.662, 21.966], [1.917, 1.446, 16.596], [10.163, 4.532, 22.256], [10.165, 3.1, 23.784], [3.278, 7.373, 20.086], [10.183, 4.765, 20.149], [8.712, 6.206, 19.62], [3.164, 4.533, 22.256], [8.172, 10.041, 17.831], [3.171, 8.352, 23.777], [4.347, 9.426, 16.541], [10.171, 0.66, 23.735], [10.373, 3.616, 18.497], [5.261, 0.408, 17.62], [3.165, 3.101, 23.783], [3.171, 9.784, 22.252], [8.424, 0.686, 21.778], [4.919, 5.937, 21.771], [6.349, 9.485, 20.119], [1.416, 1.948, 23.355], [3.172, 0.66, 23.72], [5.878, 10.036, 12.121], [8.707, 2.532, 14.848], [4.965, 8.152, 17.928], [6.782, 5.521, 17.358], [6.668, 4.533, 22.258], [8.414, 3.409, 21.963], [1.415, 7.199, 23.355], [10.231, 10.02, 20.176], [3.186, 3.602, 14.077], [8.415, 5.936, 21.774], [1.586, 6.408, 19.697], [7.998, 7.169, 17.875], [3.215, 10.302, 20.152], [1.413, 0.69, 21.774], [6.283, 9.666, 15.634], [6.674, 9.785, 22.252], [8.011, 8.669, 16.53], [3.351, 3.986, 18.441], [1.702, 2.283, 18.672], [1.129, 8.877, 12.527], [0.238, 3.906, 14.047], [2.687, 10.289, 17.609], [7.041, 10.138, 13.868], [1.016, 8.909, 16.912], [10.712, 3.04, 16.572], [3.579, 1.576, 13.308], [4.478, 7.837, 14.907], [10.088, 0.242, 13.078], [0.398, 10.626, 17.576], [8.72, 9.84, 14.625], [1.875, 4.536, 13.331], [10.39, 6.952, 11.208], [4.848, 2.178, 11.872], [5.09, 2.201, 16.516], [0.086, 2.599, 10.461], [8.543, 4.667, 18.12], [2.252, 8.976, 15.443], [6.734, 6.785, 15.741], [6.59, 1.476, 11.172], [4.394, 2.513, 18.941], [4.854, 4.916, 17.735]]}, "run_times": ["melt and quench of 2 cells with the learned potential PET-MAD, 64 runs (168 atoms): 2,389 to 7,216 s each on 4 vCPUs (AMD EPYC, Intel Xeon).", "r²SCAN relaxation, 128 runs (168 atoms): 129 to 948 s each on 16 vCPUs (AMD EPYC, Intel Xeon).", "HSE06 single point, 4 runs (168 atoms): 418 to 875 s each on 16 vCPUs (AMD EPYC, Intel Xeon)."]}